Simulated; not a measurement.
{"material": "amorphous La₀.₉Be₀.₁O₁.₄₅ on 4H-SiC", "family": "amorphous insulators on GaN and silicon carbide", "design": {"channel": "4H-SiC", "host": "La", "guest": "Be", "share": 0.1, "nitrogen": 0}, "what": "one periodic stack of amorphous La₀.₉Be₀.₁O₁.₄₅ and 4H-SiC(0001), with two interfaces", "formula": "Be4La32C120H24O64Si120", "method": "Quenched from the melt with the learned potential PET-MAD, and partly relaxed in r²SCAN with the channel's inner planes held. The barriers use this stack's line-up, HSE06 edges for the channel, and dielectric-dependent PBE0 edges for the vibrating glass. The channel is two mirrored halves, whose backs are capped with hydrogen and face each other across a gap.", "check_against_measurements": {"summary": "Barriers for holes were compared with 18 photoemission values from three groups, mostly of simple oxides on GaN. A change of insulator within one group's values was 0.63 eV off, against 1.03 eV for predicting no change, but among the metal oxides alone it was hardly better than predicting no change. Barriers for electrons failed the same check (1.6 eV off, no better than no change), and oxynitrides, the interface's own dipole and the other properties are unchecked.", "properties": {"barrier for holes": {"bar": "missed, with an error in a change of 0.63 eV, where 0.5 was allowed and predicting no change gives 1.03", "least_change_taken_as_resolved": "0.65 eV"}}, "failed": {"barrier for electrons": "an error in a change of 1.63 eV, against a bar of 0.50 and 1.60 for predicting no change"}}, "known_limit": "Against 12 measured cases on GaN and SiC, ten of this method's conduction edges were within about 0.8 eV, as often high as low. MgO's was about 3 eV too low, and that of an oxide of Al and Ti 1.5 eV too high. So a change in the barrier for electrons between insulators was no better than predicting none.", "caveats": ["By our own rule, a cell is partly crystallised if its cations' strongest Bragg peak is over half a perfect crystal's. Glassy ones have 0.15 to 0.4 of it, and some lie between.", "The hybrid's gaps of these glasses can miss those of real films by about 2 eV either way. Silica's is 9.9 eV against a measured 8.9 (Afanas'ev and Stesmans, 2000), and MgO's barriers on GaN are 2.3 eV for holes and 0.1 for electrons, against a measured 1.2 and 2.8 (Supardan and colleagues, 2019)."], "quench_ps": 13.8, "partly_crystallised": false, "strongest_bragg_peak_of_the_cations": 0.383, "barriers_ev": {"electrons": 0.461, "holes": 1.669}, "r2scan_gap_at_one_k_point_ev": 1.789, "largest_force_left_ev_angstrom": 0.131, "structure_from_learned_potential": {"lattice_angstrom": [[9.228, 5.328, 0.0], [-9.228, 5.328, 0.0], [0.0, 0.0, 46.173]], "sites_fractional": [["Si", 0.999, 0.5013, 0.5928], ["Si", 0.1652, 0.8318, 0.5937], ["Si", 0.9985, 0.997, 0.5969], ["Si", 0.1673, 0.3323, 0.5947], ["Si", 0.3333, 0.6671, 0.596], ["Si", 0.3362, 0.1636, 0.5945], ["Si", 0.5, 0.4993, 0.5941], ["Si", 0.6639, 0.8306, 0.5945], ["Si", 0.5028, 0.0024, 0.5943], ["Si", 0.6682, 0.3327, 0.5819], ["Si", 0.8264, 0.6604, 0.5943], ["Si", 0.8382, 0.1716, 0.5946], ["C", 0.1679, 0.6666, 0.5802], ["C", 0.3344, 0.9988, 0.5801], ["C", 0.1672, 0.1635, 0.5816], ["C", 0.3339, 0.5003, 0.581], ["C", 0.499, 0.8335, 0.5808], ["C", 0.4992, 0.3325, 0.5793], ["C", 0.6645, 0.665, 0.58], ["C", 0.8338, 0.0004, 0.5817], ["C", 0.6693, 0.1654, 0.5792], ["C", 0.8339, 0.5015, 0.578], ["C", 0.9956, 0.83, 0.5813], ["C", 0.0023, 0.3349, 0.5799], ["Si", 0.1677, 0.6668, 0.5394], ["Si", 0.333, 0.9993, 0.5393], ["Si", 0.166, 0.1653, 0.54], ["Si", 0.3333, 0.5007, 0.5397], ["Si", 0.4991, 0.8328, 0.5397], ["Si", 0.4985, 0.3333, 0.5379], ["Si", 0.6662, 0.667, 0.5392], ["Si", 0.834, 0.0001, 0.54], ["Si", 0.6672, 0.1651, 0.5379], ["Si", 0.8345, 0.5016, 0.5374], ["Si", 0.9988, 0.8333, 0.5398], ["Si", 0.001, 0.3334, 0.5392], ["C", 0.1667, 0.5, 0.5255], ["C", 0.3333, 0.8333, 0.5255], ["C", 0.1667, 1.0, 0.5255], ["C", 0.3333, 0.3333, 0.5255], ["C", 0.5, 0.6667, 0.5255], ["C", 0.5, 0.1667, 0.5255], ["C", 0.6667, 0.5, 0.5255], ["C", 0.8333, 0.8333, 0.5255], ["C", 0.6667, 1.0, 0.5255], ["C", 0.8333, 0.3333, 0.5255], ["C", 0.0, 0.6667, 0.5255], ["C", 0.0, 0.1667, 0.5255], ["Si", 0.1667, 0.5, 0.4844], ["Si", 0.3333, 0.8333, 0.4844], ["Si", 0.1667, 1.0, 0.4844], ["Si", 0.3333, 0.3333, 0.4844], ["Si", 0.5, 0.6667, 0.4844], ["Si", 0.5, 0.1667, 0.4844], ["Si", 0.6667, 0.5, 0.4844], ["Si", 0.8333, 0.8333, 0.4844], ["Si", 0.6667, 1.0, 0.4844], ["Si", 0.8333, 0.3333, 0.4844], ["Si", 0.0, 0.6667, 0.4844], ["Si", 0.0, 0.1667, 0.4844], ["C", 0.1667, 0.6667, 0.4708], ["C", 0.3333, 0.0, 0.4708], ["C", 0.1667, 0.1667, 0.4708], ["C", 0.3333, 0.5, 0.4708], ["C", 0.5, 0.8333, 0.4708], ["C", 0.5, 0.3333, 0.4708], ["C", 0.6667, 0.6667, 0.4708], ["C", 0.8333, 0.0, 0.4708], ["C", 0.6667, 0.1667, 0.4708], ["C", 0.8333, 0.5, 0.4708], ["C", 0.0, 0.8333, 0.4708], ["C", 0.0, 0.3333, 0.4708], ["Si", 0.1667, 0.6667, 0.4299], ["Si", 0.3333, 0.0, 0.4299], ["Si", 0.1667, 0.1667, 0.4299], ["Si", 0.3333, 0.5, 0.4299], ["Si", 0.5, 0.8333, 0.4299], ["Si", 0.5, 0.3333, 0.4299], ["Si", 0.6667, 0.6667, 0.4299], ["Si", 0.8333, 0.0, 0.4299], ["Si", 0.6667, 0.1667, 0.4299], ["Si", 0.8333, 0.5, 0.4299], ["Si", 0.0, 0.8333, 0.4299], ["Si", 0.0, 0.3333, 0.4299], ["C", 1.0, 0.5, 0.4164], ["C", 0.1667, 0.8333, 0.4164], ["C", 0.0, 0.0, 0.4164], ["C", 0.1667, 0.3333, 0.4164], ["C", 0.3333, 0.6667, 0.4164], ["C", 0.3333, 0.1667, 0.4164], ["C", 0.5, 0.5, 0.4164], ["C", 0.6667, 0.8333, 0.4164], ["C", 0.5, 1.0, 0.4164], ["C", 0.6667, 0.3333, 0.4164], ["C", 0.8333, 0.6667, 0.4164], ["C", 0.8333, 0.1667, 0.4164], ["Si", 1.0, 0.5, 0.3754], ["Si", 0.1667, 0.8333, 0.3754], ["Si", 0.0, 0.0, 0.3754], ["Si", 0.1667, 0.3333, 0.3754], ["Si", 0.3333, 0.6667, 0.3754], ["Si", 0.3333, 0.1667, 0.3754], ["Si", 0.5, 0.5, 0.3754], ["Si", 0.6667, 0.8333, 0.3754], ["Si", 0.5, 1.0, 0.3754], ["Si", 0.6667, 0.3333, 0.3754], ["Si", 0.8333, 0.6667, 0.3754], ["Si", 0.8333, 0.1667, 0.3754], ["C", 0.1667, 0.6667, 0.3617], ["C", 0.3333, 0.0, 0.3617], ["C", 0.1667, 0.1667, 0.3617], ["C", 0.3333, 0.5, 0.3617], ["C", 0.5, 0.8333, 0.3617], ["C", 0.5, 0.3333, 0.3617], ["C", 0.6667, 0.6667, 0.3617], ["C", 0.8333, 0.0, 0.3617], ["C", 0.6667, 0.1667, 0.3617], ["C", 0.8333, 0.5, 0.3617], ["C", 0.0, 0.8333, 0.3617], ["C", 0.0, 0.3333, 0.3617], ["H", 0.1667, 0.6667, 0.3386], ["H", 0.3333, 0.0, 0.3386], ["H", 0.1667, 0.1667, 0.3386], ["H", 0.3333, 0.5, 0.3386], ["H", 0.5, 0.8333, 0.3386], ["H", 0.5, 0.3333, 0.3386], ["H", 0.6667, 0.6667, 0.3386], ["H", 0.8333, 0.0, 0.3386], ["H", 0.6667, 0.1667, 0.3386], ["H", 0.8333, 0.5, 0.3386], ["H", 0.0, 0.8333, 0.3386], ["H", 0.0, 0.3333, 0.3386], ["Si", 0.9987, 0.5046, 0.0003], ["Si", 0.1681, 0.8337, 0.998], ["Si", 0.0009, 0.0001, 0.9975], ["Si", 0.1665, 0.3334, 0.0002], ["Si", 0.3316, 0.666, 0.9984], ["Si", 0.3366, 0.1644, 1.0], ["Si", 0.4946, 0.4962, 0.0002], ["Si", 0.6634, 0.833, 0.9986], ["Si", 0.5022, 0.0038, 1.0], ["Si", 0.6662, 0.3347, 0.0048], ["Si", 0.8251, 0.6634, 0.9992], ["Si", 0.8356, 0.1738, 0.9993], ["C", 0.1673, 0.6685, 0.0132], ["C", 0.333, 0.9979, 0.0137], ["C", 0.1675, 0.1655, 0.0129], ["C", 0.3315, 0.5008, 0.0137], ["C", 0.4985, 0.8337, 0.0128], ["C", 0.4982, 0.333, 0.0148], ["C", 0.6621, 0.6661, 0.0133], ["C", 0.8332, 0.002, 0.0118], ["C", 0.6681, 0.1676, 0.0146], ["C", 0.8328, 0.5031, 0.0146], ["C", 0.9979, 0.8313, 0.0118], ["C", 0.0008, 0.3371, 0.0136], ["Si", 0.1672, 0.6673, 0.0541], ["Si", 0.3327, 0.999, 0.0543], ["Si", 0.1665, 0.166, 0.054], ["Si", 0.333, 0.5005, 0.0544], ["Si", 0.4995, 0.833, 0.054], ["Si", 0.4996, 0.3333, 0.0553], ["Si", 0.6659, 0.667, 0.0542], ["Si", 0.8334, 0.0003, 0.0535], ["Si", 0.667, 0.1667, 0.0551], ["Si", 0.8333, 0.5008, 0.0552], ["Si", 0.9998, 0.8331, 0.0535], ["Si", 0.0003, 0.334, 0.0544], ["C", 0.1667, 0.5, 0.068], ["C", 0.3333, 0.8333, 0.068], ["C", 0.1667, 1.0, 0.068], ["C", 0.3333, 0.3333, 0.068], ["C", 0.5, 0.6667, 0.068], ["C", 0.5, 0.1667, 0.068], ["C", 0.6667, 0.5, 0.068], ["C", 0.8333, 0.8333, 0.068], ["C", 0.6667, 1.0, 0.068], ["C", 0.8333, 0.3333, 0.068], ["C", 0.0, 0.6667, 0.068], ["C", 0.0, 0.1667, 0.068], ["Si", 0.1667, 0.5, 0.1091], ["Si", 0.3333, 0.8333, 0.1091], ["Si", 0.1667, 1.0, 0.1091], ["Si", 0.3333, 0.3333, 0.1091], ["Si", 0.5, 0.6667, 0.1091], ["Si", 0.5, 0.1667, 0.1091], ["Si", 0.6667, 0.5, 0.1091], ["Si", 0.8333, 0.8333, 0.1091], ["Si", 0.6667, 1.0, 0.1091], ["Si", 0.8333, 0.3333, 0.1091], ["Si", 0.0, 0.6667, 0.1091], ["Si", 0.0, 0.1667, 0.1091], ["C", 0.1667, 0.6667, 0.1227], ["C", 0.3333, 0.0, 0.1227], ["C", 0.1667, 0.1667, 0.1227], ["C", 0.3333, 0.5, 0.1227], ["C", 0.5, 0.8333, 0.1227], ["C", 0.5, 0.3333, 0.1227], ["C", 0.6667, 0.6667, 0.1227], ["C", 0.8333, 0.0, 0.1227], ["C", 0.6667, 0.1667, 0.1227], ["C", 0.8333, 0.5, 0.1227], ["C", 0.0, 0.8333, 0.1227], ["C", 0.0, 0.3333, 0.1227], ["Si", 0.1667, 0.6667, 0.1636], ["Si", 0.3333, 0.0, 0.1636], ["Si", 0.1667, 0.1667, 0.1636], ["Si", 0.3333, 0.5, 0.1636], ["Si", 0.5, 0.8333, 0.1636], ["Si", 0.5, 0.3333, 0.1636], ["Si", 0.6667, 0.6667, 0.1636], ["Si", 0.8333, 0.0, 0.1636], ["Si", 0.6667, 0.1667, 0.1636], ["Si", 0.8333, 0.5, 0.1636], ["Si", 0.0, 0.8333, 0.1636], ["Si", 0.0, 0.3333, 0.1636], ["C", 1.0, 0.5, 0.1771], ["C", 0.1667, 0.8333, 0.1771], ["C", 0.0, 0.0, 0.1771], ["C", 0.1667, 0.3333, 0.1771], ["C", 0.3333, 0.6667, 0.1771], ["C", 0.3333, 0.1667, 0.1771], ["C", 0.5, 0.5, 0.1771], ["C", 0.6667, 0.8333, 0.1771], ["C", 0.5, 1.0, 0.1771], ["C", 0.6667, 0.3333, 0.1771], ["C", 0.8333, 0.6667, 0.1771], ["C", 0.8333, 0.1667, 0.1771], ["Si", 1.0, 0.5, 0.2181], ["Si", 0.1667, 0.8333, 0.2181], ["Si", 0.0, 0.0, 0.2181], ["Si", 0.1667, 0.3333, 0.2181], ["Si", 0.3333, 0.6667, 0.2181], ["Si", 0.3333, 0.1667, 0.2181], ["Si", 0.5, 0.5, 0.2181], ["Si", 0.6667, 0.8333, 0.2181], ["Si", 0.5, 1.0, 0.2181], ["Si", 0.6667, 0.3333, 0.2181], ["Si", 0.8333, 0.6667, 0.2181], ["Si", 0.8333, 0.1667, 0.2181], ["C", 0.1667, 0.6667, 0.2318], ["C", 0.3333, 0.0, 0.2318], ["C", 0.1667, 0.1667, 0.2318], ["C", 0.3333, 0.5, 0.2318], ["C", 0.5, 0.8333, 0.2318], ["C", 0.5, 0.3333, 0.2318], ["C", 0.6667, 0.6667, 0.2318], ["C", 0.8333, 0.0, 0.2318], ["C", 0.6667, 0.1667, 0.2318], ["C", 0.8333, 0.5, 0.2318], ["C", 0.0, 0.8333, 0.2318], ["C", 0.0, 0.3333, 0.2318], ["H", 0.1667, 0.6667, 0.255], ["H", 0.3333, 0.0, 0.255], ["H", 0.1667, 0.1667, 0.255], ["H", 0.3333, 0.5, 0.255], ["H", 0.5, 0.8333, 0.255], ["H", 0.5, 0.3333, 0.255], ["H", 0.6667, 0.6667, 0.255], ["H", 0.8333, 0.0, 0.255], ["H", 0.6667, 0.1667, 0.255], ["H", 0.8333, 0.5, 0.255], ["H", 0.0, 0.8333, 0.255], ["H", 0.0, 0.3333, 0.255], ["O", 0.7644, 0.5746, 0.8626], ["O", 0.5202, 0.7962, 0.8962], ["La", 0.8599, 0.2608, 0.8059], ["La", 0.2482, 0.9475, 0.8284], ["O", 0.5542, 0.8902, 0.6889], ["La", 0.5426, 0.3521, 0.8612], ["O", 0.1671, 0.3339, 0.9651], ["O", 0.3542, 0.8634, 0.7544], ["O", 0.0357, 0.9542, 0.8414], ["O", 0.0421, 0.2048, 0.9078], ["O", 0.8023, 0.3627, 0.6802], ["La", 0.528, 0.2139, 0.7806], ["O", 0.9672, 0.6884, 0.7209], ["O", 0.8381, 0.1857, 0.6295], ["La", 0.4935, 0.6231, 0.666], ["O", 0.8365, 0.1938, 0.9641], ["O", 0.6551, 0.818, 0.6296], ["O", 0.7555, 0.2252, 0.7588], ["O", 0.5038, 0.4837, 0.6292], ["O", 0.2867, 0.2229, 0.7236], ["La", 0.5833, 0.9903, 0.7338], ["La", 0.3295, 0.6067, 0.8664], ["O", 0.5535, 0.4138, 0.8078], ["La", 0.512, 0.8035, 0.7985], ["La", 0.5771, 0.6291, 0.9278], ["O", 0.2856, 0.7475, 0.8249], ["O", 0.3361, 0.5706, 0.7785], ["O", 0.6892, 0.8797, 0.7614], ["La", 0.7781, 0.7854, 0.856], ["O", 0.541, 0.6958, 0.8383], ["La", 0.6788, 0.2868, 0.9376], ["O", 0.3292, 0.488, 0.9092], ["O", 0.9957, 0.1854, 0.6894], ["O", 0.5184, 0.0231, 0.9652], ["O", 0.8059, 0.6272, 0.629], ["La", 0.977, 0.7699, 0.6643], ["La", 0.7797, 0.7475, 0.7349], ["O", 0.5025, 0.1726, 0.7291], ["O", 0.0534, 0.4982, 0.7305], ["O", 0.5551, 0.0474, 0.8076], ["La", 0.3465, 0.8801, 0.6627], ["O", 0.5362, 0.3705, 0.9119], ["La", 0.9579, 0.9786, 0.792], ["Be", 0.0686, 0.6283, 0.7116], ["O", 0.7559, 0.7656, 0.6866], ["O", 0.0631, 0.3924, 0.8444], ["La", 0.8313, 0.0189, 0.9317], ["La", 0.0991, 0.451, 0.9304], ["La", 0.9405, 0.5122, 0.8618], ["La", 0.0639, 0.1864, 0.8602], ["La", 0.3091, 0.3683, 0.8007], ["O", 0.2828, 0.1213, 0.7905], ["La", 0.1615, 0.6413, 0.7765], ["La", 0.2885, 0.2642, 0.9313], ["La", 0.3926, 0.8571, 0.9302], ["O", 0.4177, 0.0882, 0.8635], ["La", 0.6413, 0.3489, 0.6473], ["O", 0.0018, 0.0001, 0.9622], ["La", 0.1206, 0.3001, 0.7296], ["O", 0.6561, 0.8272, 0.963], ["O", 0.977, 0.5051, 0.6269], ["O", 0.1743, 0.8334, 0.9624], ["O", 0.1375, 0.67, 0.6822], ["O", 0.3651, 0.1768, 0.6293], ["O", 0.1658, 0.3302, 0.6298], ["O", 0.9868, 0.5152, 0.9654], ["O", 0.5217, 0.0258, 0.6291], ["O", 0.3594, 0.1674, 0.9654], ["Be", 0.9263, 0.6731, 0.797], ["O", 0.8821, 0.4593, 0.9108], ["O", 0.9289, 0.5296, 0.802], ["O", 0.1652, 0.8348, 0.6287], ["O", 0.1774, 0.6746, 0.899], ["O", 0.7914, 0.6949, 0.7983], ["O", 0.9912, 0.975, 0.7435], ["O", 0.8024, 0.6432, 0.964], ["O", 0.3283, 0.6648, 0.9627], ["O", 0.6633, 0.1024, 0.91], ["O", 0.4801, 0.476, 0.9655], ["La", 0.2288, 0.2044, 0.6658], ["La", 0.7901, 0.0032, 0.6627], ["O", 0.3112, 0.342, 0.8498], ["O", 0.8261, 0.8087, 0.9067], ["O", 0.9952, 0.9919, 0.6329], ["La", 0.2022, 0.9722, 0.7367], ["Be", 0.4402, 0.2594, 0.7133], ["Be", 0.6705, 0.5382, 0.7891], ["O", 0.8239, 0.0467, 0.8347], ["O", 0.1984, 0.9724, 0.6858], ["O", 0.6657, 0.4976, 0.7564], ["O", 0.7377, 0.2904, 0.8486], ["La", 0.7857, 0.4064, 0.7271], ["O", 0.2733, 0.4455, 0.6882], ["O", 0.056, 0.2341, 0.7857], ["O", 0.3358, 0.67, 0.6317], ["La", 0.0568, 0.4244, 0.6632], ["La", 0.976, 0.7163, 0.9305], ["La", 0.6105, 0.0445, 0.8624], ["O", 0.5062, 0.3464, 0.6853], ["O", 0.0703, 0.8095, 0.7875]]}, "structure_after_r2scan": {"lattice_angstrom": [[9.228, 5.328, 0.0], [-9.228, 5.328, 0.0], [0.0, 0.0, 46.173]], "sites_fractional": [["Si", 0.0005, 0.5015, 0.5927], ["Si", 0.165, 0.8306, 0.5936], ["Si", 0.9994, 0.9969, 0.5966], ["Si", 0.1673, 0.3315, 0.5945], ["Si", 0.3335, 0.6661, 0.5957], ["Si", 0.3368, 0.1631, 0.5942], ["Si", 0.5, 0.4997, 0.5935], ["Si", 0.6629, 0.829, 0.5942], ["Si", 0.5022, 0.0012, 0.5938], ["Si", 0.6683, 0.3321, 0.5816], ["Si", 0.8265, 0.6611, 0.5937], ["Si", 0.8378, 0.172, 0.5951], ["C", 0.1683, 0.6664, 0.58], ["C", 0.3337, 0.9978, 0.5799], ["C", 0.1677, 0.1636, 0.5814], ["C", 0.3335, 0.4994, 0.5808], ["C", 0.499, 0.8327, 0.5805], ["C", 0.5, 0.3326, 0.5791], ["C", 0.6647, 0.665, 0.5795], ["C", 0.8334, 0.0002, 0.582], ["C", 0.6694, 0.1656, 0.5791], ["C", 0.834, 0.5005, 0.5781], ["C", 0.9964, 0.83, 0.5811], ["C", 0.0021, 0.3343, 0.58], ["Si", 0.168, 0.6666, 0.5394], ["Si", 0.3325, 0.9987, 0.5393], ["Si", 0.166, 0.165, 0.54], ["Si", 0.3333, 0.5008, 0.5397], ["Si", 0.4988, 0.8325, 0.5396], ["Si", 0.4986, 0.3333, 0.5377], ["Si", 0.6662, 0.6671, 0.5391], ["Si", 0.8341, 0.0002, 0.5402], ["Si", 0.6673, 0.165, 0.5378], ["Si", 0.8346, 0.5014, 0.5374], ["Si", 0.9989, 0.8333, 0.5398], ["Si", 0.0011, 0.3333, 0.5394], ["C", 0.1667, 0.5, 0.5255], ["C", 0.3333, 0.8333, 0.5255], ["C", 0.1667, 1.0, 0.5255], ["C", 0.3333, 0.3333, 0.5255], ["C", 0.5, 0.6667, 0.5255], ["C", 0.5, 0.1667, 0.5255], ["C", 0.6667, 0.5, 0.5255], ["C", 0.8333, 0.8333, 0.5255], ["C", 0.6667, 1.0, 0.5255], ["C", 0.8333, 0.3333, 0.5255], ["C", 0.0, 0.6667, 0.5255], ["C", 0.0, 0.1667, 0.5255], ["Si", 0.1667, 0.5, 0.4844], ["Si", 0.3333, 0.8333, 0.4844], ["Si", 0.1667, 1.0, 0.4844], ["Si", 0.3333, 0.3333, 0.4844], ["Si", 0.5, 0.6667, 0.4844], ["Si", 0.5, 0.1667, 0.4844], ["Si", 0.6667, 0.5, 0.4844], ["Si", 0.8333, 0.8333, 0.4844], ["Si", 0.6667, 1.0, 0.4844], ["Si", 0.8333, 0.3333, 0.4844], ["Si", 0.0, 0.6667, 0.4844], ["Si", 0.0, 0.1667, 0.4844], ["C", 0.1667, 0.6667, 0.4708], ["C", 0.3333, 0.0, 0.4708], ["C", 0.1667, 0.1667, 0.4708], ["C", 0.3333, 0.5, 0.4708], ["C", 0.5, 0.8333, 0.4708], ["C", 0.5, 0.3333, 0.4708], ["C", 0.6667, 0.6667, 0.4708], ["C", 0.8333, 0.0, 0.4708], ["C", 0.6667, 0.1667, 0.4708], ["C", 0.8333, 0.5, 0.4708], ["C", 0.0, 0.8333, 0.4708], ["C", 0.0, 0.3333, 0.4708], ["Si", 0.1667, 0.6667, 0.4299], ["Si", 0.3333, 0.0, 0.4299], ["Si", 0.1667, 0.1667, 0.4299], ["Si", 0.3333, 0.5, 0.4299], ["Si", 0.5, 0.8333, 0.4299], ["Si", 0.5, 0.3333, 0.4299], ["Si", 0.6667, 0.6667, 0.4299], ["Si", 0.8333, 0.0, 0.4299], ["Si", 0.6667, 0.1667, 0.4299], ["Si", 0.8333, 0.5, 0.4299], ["Si", 0.0, 0.8333, 0.4299], ["Si", 0.0, 0.3333, 0.4299], ["C", 1.0, 0.5, 0.4164], ["C", 0.1667, 0.8333, 0.4164], ["C", 0.0, 0.0, 0.4164], ["C", 0.1667, 0.3333, 0.4164], ["C", 0.3333, 0.6667, 0.4164], ["C", 0.3333, 0.1667, 0.4164], ["C", 0.5, 0.5, 0.4164], ["C", 0.6667, 0.8333, 0.4164], ["C", 0.5, 1.0, 0.4164], ["C", 0.6667, 0.3333, 0.4164], ["C", 0.8333, 0.6667, 0.4164], ["C", 0.8333, 0.1667, 0.4164], ["Si", 1.0, 0.5, 0.3754], ["Si", 0.1667, 0.8333, 0.3754], ["Si", 0.0, 0.0, 0.3754], ["Si", 0.1667, 0.3333, 0.3754], ["Si", 0.3333, 0.6667, 0.3754], ["Si", 0.3333, 0.1667, 0.3754], ["Si", 0.5, 0.5, 0.3754], ["Si", 0.6667, 0.8333, 0.3754], ["Si", 0.5, 1.0, 0.3754], ["Si", 0.6667, 0.3333, 0.3754], ["Si", 0.8333, 0.6667, 0.3754], ["Si", 0.8333, 0.1667, 0.3754], ["C", 0.1667, 0.6667, 0.3617], ["C", 0.3333, 0.0, 0.3617], ["C", 0.1667, 0.1667, 0.3617], ["C", 0.3333, 0.5, 0.3617], ["C", 0.5, 0.8333, 0.3617], ["C", 0.5, 0.3333, 0.3617], ["C", 0.6667, 0.6667, 0.3617], ["C", 0.8333, 0.0, 0.3617], ["C", 0.6667, 0.1667, 0.3617], ["C", 0.8333, 0.5, 0.3617], ["C", 0.0, 0.8333, 0.3617], ["C", 0.0, 0.3333, 0.3617], ["H", 0.1667, 0.6667, 0.3386], ["H", 0.3333, 0.0, 0.3386], ["H", 0.1667, 0.1667, 0.3386], ["H", 0.3333, 0.5, 0.3386], ["H", 0.5, 0.8333, 0.3386], ["H", 0.5, 0.3333, 0.3386], ["H", 0.6667, 0.6667, 0.3386], ["H", 0.8333, 0.0, 0.3386], ["H", 0.6667, 0.1667, 0.3386], ["H", 0.8333, 0.5, 0.3386], ["H", 0.0, 0.8333, 0.3386], ["H", 0.0, 0.3333, 0.3386], ["Si", 0.9998, 0.5025, 0.0004], ["Si", 0.168, 0.8329, 0.9983], ["Si", 0.0015, 0.9993, 0.9978], ["Si", 0.1677, 0.3331, 0.0002], ["Si", 0.3313, 0.6656, 0.9987], ["Si", 0.3345, 0.1627, 0.9999], ["Si", 0.4958, 0.4985, 0.0002], ["Si", 0.664, 0.8338, 0.9986], ["Si", 0.5009, 0.0033, 0.9997], ["Si", 0.6653, 0.3344, 0.01], ["Si", 0.8256, 0.664, 0.9991], ["Si", 0.838, 0.1735, 0.9997], ["C", 0.1666, 0.6675, 0.0133], ["C", 0.3328, 0.9978, 0.0137], ["C", 0.1676, 0.1653, 0.013], ["C", 0.3324, 0.5008, 0.0138], ["C", 0.4987, 0.8343, 0.0127], ["C", 0.4977, 0.333, 0.0147], ["C", 0.6632, 0.6668, 0.0132], ["C", 0.8335, 0.0018, 0.0121], ["C", 0.6683, 0.168, 0.0143], ["C", 0.8326, 0.502, 0.0144], ["C", 0.998, 0.8304, 0.0119], ["C", 0.0021, 0.3365, 0.0139], ["Si", 0.1674, 0.667, 0.054], ["Si", 0.3321, 0.9984, 0.0542], ["Si", 0.1663, 0.1656, 0.0539], ["Si", 0.3331, 0.5008, 0.0543], ["Si", 0.499, 0.8328, 0.0538], ["Si", 0.4985, 0.3332, 0.0557], ["Si", 0.666, 0.6675, 0.0541], ["Si", 0.8339, 0.0002, 0.0535], ["Si", 0.6669, 0.1658, 0.0556], ["Si", 0.8342, 0.5014, 0.0557], ["Si", 0.9996, 0.8331, 0.0535], ["Si", 0.0012, 0.3339, 0.0544], ["C", 0.1667, 0.5, 0.068], ["C", 0.3333, 0.8333, 0.068], ["C", 0.1667, 1.0, 0.068], ["C", 0.3333, 0.3333, 0.068], ["C", 0.5, 0.6667, 0.068], ["C", 0.5, 0.1667, 0.068], ["C", 0.6667, 0.5, 0.068], ["C", 0.8333, 0.8333, 0.068], ["C", 0.6667, 1.0, 0.068], ["C", 0.8333, 0.3333, 0.068], ["C", 0.0, 0.6667, 0.068], ["C", 0.0, 0.1667, 0.068], ["Si", 0.1667, 0.5, 0.1091], ["Si", 0.3333, 0.8333, 0.1091], ["Si", 0.1667, 1.0, 0.1091], ["Si", 0.3333, 0.3333, 0.1091], ["Si", 0.5, 0.6667, 0.1091], ["Si", 0.5, 0.1667, 0.1091], ["Si", 0.6667, 0.5, 0.1091], ["Si", 0.8333, 0.8333, 0.1091], ["Si", 0.6667, 1.0, 0.1091], ["Si", 0.8333, 0.3333, 0.1091], ["Si", 0.0, 0.6667, 0.1091], ["Si", 0.0, 0.1667, 0.1091], ["C", 0.1667, 0.6667, 0.1227], ["C", 0.3333, 0.0, 0.1227], ["C", 0.1667, 0.1667, 0.1227], ["C", 0.3333, 0.5, 0.1227], ["C", 0.5, 0.8333, 0.1227], ["C", 0.5, 0.3333, 0.1227], ["C", 0.6667, 0.6667, 0.1227], ["C", 0.8333, 0.0, 0.1227], ["C", 0.6667, 0.1667, 0.1227], ["C", 0.8333, 0.5, 0.1227], ["C", 0.0, 0.8333, 0.1227], ["C", 0.0, 0.3333, 0.1227], ["Si", 0.1667, 0.6667, 0.1636], ["Si", 0.3333, 0.0, 0.1636], ["Si", 0.1667, 0.1667, 0.1636], ["Si", 0.3333, 0.5, 0.1636], ["Si", 0.5, 0.8333, 0.1636], ["Si", 0.5, 0.3333, 0.1636], ["Si", 0.6667, 0.6667, 0.1636], ["Si", 0.8333, 0.0, 0.1636], ["Si", 0.6667, 0.1667, 0.1636], ["Si", 0.8333, 0.5, 0.1636], ["Si", 0.0, 0.8333, 0.1636], ["Si", 0.0, 0.3333, 0.1636], ["C", 1.0, 0.5, 0.1771], ["C", 0.1667, 0.8333, 0.1771], ["C", 0.0, 0.0, 0.1771], ["C", 0.1667, 0.3333, 0.1771], ["C", 0.3333, 0.6667, 0.1771], ["C", 0.3333, 0.1667, 0.1771], ["C", 0.5, 0.5, 0.1771], ["C", 0.6667, 0.8333, 0.1771], ["C", 0.5, 1.0, 0.1771], ["C", 0.6667, 0.3333, 0.1771], ["C", 0.8333, 0.6667, 0.1771], ["C", 0.8333, 0.1667, 0.1771], ["Si", 1.0, 0.5, 0.2181], ["Si", 0.1667, 0.8333, 0.2181], ["Si", 0.0, 0.0, 0.2181], ["Si", 0.1667, 0.3333, 0.2181], ["Si", 0.3333, 0.6667, 0.2181], ["Si", 0.3333, 0.1667, 0.2181], ["Si", 0.5, 0.5, 0.2181], ["Si", 0.6667, 0.8333, 0.2181], ["Si", 0.5, 1.0, 0.2181], ["Si", 0.6667, 0.3333, 0.2181], ["Si", 0.8333, 0.6667, 0.2181], ["Si", 0.8333, 0.1667, 0.2181], ["C", 0.1667, 0.6667, 0.2318], ["C", 0.3333, 0.0, 0.2318], ["C", 0.1667, 0.1667, 0.2318], ["C", 0.3333, 0.5, 0.2318], ["C", 0.5, 0.8333, 0.2318], ["C", 0.5, 0.3333, 0.2318], ["C", 0.6667, 0.6667, 0.2318], ["C", 0.8333, 0.0, 0.2318], ["C", 0.6667, 0.1667, 0.2318], ["C", 0.8333, 0.5, 0.2318], ["C", 0.0, 0.8333, 0.2318], ["C", 0.0, 0.3333, 0.2318], ["H", 0.1667, 0.6667, 0.255], ["H", 0.3333, 0.0, 0.255], ["H", 0.1667, 0.1667, 0.255], ["H", 0.3333, 0.5, 0.255], ["H", 0.5, 0.8333, 0.255], ["H", 0.5, 0.3333, 0.255], ["H", 0.6667, 0.6667, 0.255], ["H", 0.8333, 0.0, 0.255], ["H", 0.6667, 0.1667, 0.255], ["H", 0.8333, 0.5, 0.255], ["H", 0.0, 0.8333, 0.255], ["H", 0.0, 0.3333, 0.255], ["O", 0.7812, 0.5839, 0.8624], ["O", 0.5346, 0.8117, 0.8975], ["La", 0.8757, 0.2715, 0.8055], ["La", 0.2739, 0.9587, 0.83], ["O", 0.5592, 0.8889, 0.6876], ["La", 0.5624, 0.3568, 0.8613], ["O", 0.169, 0.3332, 0.9651], ["O", 0.3708, 0.8789, 0.7551], ["O", 0.0574, 0.9661, 0.8438], ["O", 0.0572, 0.2115, 0.908], ["O", 0.8261, 0.4373, 0.6801], ["La", 0.5314, 0.2178, 0.7795], ["O", 0.9965, 0.702, 0.7238], ["O", 0.8365, 0.1867, 0.6301], ["La", 0.4913, 0.618, 0.6663], ["O", 0.8376, 0.1932, 0.9647], ["O", 0.6518, 0.812, 0.6292], ["O", 0.7615, 0.2277, 0.76], ["O", 0.5032, 0.4838, 0.6286], ["O", 0.2954, 0.2238, 0.7231], ["La", 0.5945, 0.9988, 0.7316], ["La", 0.3465, 0.6204, 0.8662], ["O", 0.5691, 0.4225, 0.8071], ["La", 0.5317, 0.8228, 0.7984], ["La", 0.5902, 0.636, 0.9281], ["O", 0.2971, 0.7534, 0.8261], ["O", 0.3562, 0.5885, 0.7805], ["O", 0.6899, 0.883, 0.7587], ["La", 0.7988, 0.7974, 0.8559], ["O", 0.5614, 0.7221, 0.8395], ["La", 0.6997, 0.2961, 0.9376], ["O", 0.3412, 0.5009, 0.9099], ["O", 0.9816, 0.1869, 0.6903], ["O", 0.5216, 0.0276, 0.9651], ["O", 0.8039, 0.6267, 0.6282], ["La", 0.975, 0.74, 0.6648], ["La", 0.7961, 0.7617, 0.7353], ["O", 0.5232, 0.19, 0.7268], ["O", 0.0652, 0.4977, 0.7314], ["O", 0.5462, 0.0543, 0.8099], ["La", 0.3512, 0.8801, 0.6613], ["O", 0.5519, 0.3808, 0.9121], ["La", 0.9959, 0.9979, 0.7935], ["Be", 0.0855, 0.6299, 0.7129], ["O", 0.7679, 0.762, 0.6868], ["O", 0.0881, 0.4088, 0.8444], ["La", 0.8426, 0.0242, 0.9322], ["La", 0.1111, 0.459, 0.9307], ["La", 0.9596, 0.5235, 0.8615], ["La", 0.0837, 0.1998, 0.8606], ["La", 0.3257, 0.3849, 0.8022], ["O", 0.2893, 0.133, 0.7925], ["La", 0.1774, 0.6508, 0.7767], ["La", 0.3046, 0.2763, 0.931], ["La", 0.395, 0.8558, 0.9309], ["O", 0.4365, 0.0917, 0.8675], ["La", 0.6457, 0.3654, 0.6471], ["O", 0.0025, 0.9963, 0.9627], ["La", 0.1216, 0.2918, 0.73], ["O", 0.6589, 0.8295, 0.9631], ["O", 0.9813, 0.5087, 0.6269], ["O", 0.1755, 0.8319, 0.9627], ["O", 0.1521, 0.6683, 0.6831], ["O", 0.3666, 0.1765, 0.6289], ["O", 0.1644, 0.3275, 0.6296], ["O", 0.9834, 0.5089, 0.9656], ["O", 0.5225, 0.024, 0.6284], ["O", 0.3577, 0.1678, 0.9655], ["Be", 0.9429, 0.6838, 0.7969], ["O", 0.8947, 0.4696, 0.9105], ["O", 0.9408, 0.537, 0.8008], ["O", 0.1639, 0.8307, 0.6286], ["O", 0.1873, 0.6847, 0.8998], ["O", 0.8103, 0.7085, 0.7988], ["O", 0.0076, 0.9896, 0.7444], ["O", 0.8038, 0.6398, 0.964], ["O", 0.3261, 0.6635, 0.9631], ["O", 0.699, 0.1276, 0.9094], ["O", 0.4843, 0.4781, 0.9655], ["La", 0.2292, 0.199, 0.6648], ["La", 0.7975, 0.994, 0.6611], ["O", 0.3323, 0.3523, 0.8514], ["O", 0.836, 0.8136, 0.9072], ["O", 0.9976, 0.9928, 0.6325], ["La", 0.2104, 0.9705, 0.7349], ["Be", 0.4488, 0.2672, 0.7119], ["Be", 0.6899, 0.5506, 0.7895], ["O", 0.8418, 0.0564, 0.8328], ["O", 0.2031, 0.9699, 0.6848], ["O", 0.6873, 0.5163, 0.7565], ["O", 0.7583, 0.2981, 0.8488], ["La", 0.8019, 0.4201, 0.7289], ["O", 0.2717, 0.4382, 0.6872], ["O", 0.0757, 0.2513, 0.7856], ["O", 0.336, 0.6677, 0.6314], ["La", 0.0598, 0.4234, 0.6631], ["La", 0.9816, 0.7193, 0.9305], ["La", 0.6282, 0.049, 0.8633], ["O", 0.5035, 0.3534, 0.6835], ["O", 0.0901, 0.8195, 0.789]]}, "definitions": "The barrier for holes is the channel's valence edge less the insulator's, and that for electrons is the insulator's conduction edge less the channel's. By our own rule, the glass's valence edge passes over one filled level for every 20 anions, which in oxides usually puts it 0.2 to 0.7 eV under the highest, and with nitrogen can put it further. Its conduction edge passes over up to as many empty levels that are spread over fewer than ten atoms.", "run_times": ["r²SCAN and HSE06 on the channel's crystal (8 atoms): 8 s on 16 vCPUs (Intel Xeon).", "melt, quench and vibrations of the glass with PET-MAD, 6 runs (93 atoms): 639 to 1,946 s each on 4 vCPUs (AMD EPYC, Intel Xeon).", "r²SCAN relaxation of the glass in the DFT code, 6 runs (93 atoms): 213 to 962 s each on 16 vCPUs (AMD EPYC).", "levels of the glass in the DFT code, once with HSE06 and twice with dielectric-dependent PBE0, 6 runs (93 atoms): 287 to 859 s each on 16 vCPUs (AMD EPYC, Intel Xeon).", "melt and quench of the insulator on the channel with PET-MAD, 10 runs (268 atoms): 669 to 3,653 s each on 16 vCPUs (AMD EPYC, Intel Xeon).", "r²SCAN relaxation of the stack in the DFT code, 10 runs (364 atoms): 246 to 548 s each on 16 vCPUs (AMD EPYC, Intel Xeon)."]}